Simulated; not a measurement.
{"formula": "BiBr3", "space_group": "C2/m", "property": "band gap", "method": {"name": "HSE06, without phonons or spin–orbit coupling, but for the values that name the coupling", "program": "dft", "known_error": "In our tests on 56 compounds of Tl, Pb or Bi, HSE06 without spin–orbit coupling missed the measured gap by 0.5 eV on average, and was usually too wide."}, "notes": ["The change that spin–orbit coupling makes to the gap is from HSE06 made self-consistent with it.", "In our tests on 16 gaps under 4 eV, HSE06 with the coupling was 0.2 eV narrower than measured on average, and it can be 1 eV narrower in an ionic crystal.", "Coordinates of k are in the reciprocal axes of the conventional cell."], "structure": {"cell": {"a": 7.133, "b": 12.35, "c": 6.825, "beta": 110.19}, "sites": [["Bi", "4g", 0, 0.1664, 0], ["Br", "4i", 0.2428, 0, 0.2622], ["Br", "8j", 0.2463, 0.1697, 0.7439]], "relaxed_in": "r²SCAN+rVV10", "starting_structure": "a calculated one from the Materials Project"}, "values": {"band_gap_eV": 3.45, "gap_type": "direct", "valence_top_at": "zone-boundary point k = (0, 0, 0.5)", "conduction_bottom_at": "zone-boundary point k = (0, 0, 0.5)", "least_direct_gap_eV": 3.45, "band_gap_with_spin_orbit_eV": 2.51, "least_direct_gap_with_spin_orbit_eV": 2.51}, "ground_state": {"method": "r²SCAN+rVV10", "program": "dft", "energy_above_hull_meV_per_atom": 0, "band_gap_eV": 3.03, "band_gap_with_spin_orbit_eV": 2.13, "magnetic_order": "none"}, "run_times": {"this_property": ["HSE06 single point with band energies, 2 runs (8 atoms): 9 s (20 k-points, bands at 1 k-point) and 15 s (3×3×3 k-mesh, bands at 5 k-points) on 16 vCPUs (AMD EPYC).", "HSE06+SOC single point with band energies (8 atoms, 20 k-points, bands at 1 k-point): 55 s on 16 vCPUs (AMD EPYC).", "Together these used 21 vCPU-minutes."]}}